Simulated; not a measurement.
{"material": "Ba(110) on B-ended YB₂(0001) (aluminium diboride structure)", "family": "metal films on borides", "design": {"metal": "Ba(110)", "substrate": "YB2(0001):B"}, "interface": "Ba(110) on B-ended YB₂(0001) (aluminium diboride structure)", "metal_structure": "bcc", "model": "A clean film on a clean face, at 0 K. It is strained to a common cell with at least six of its atoms to a layer, and never to a smaller one or a multiple of that, even where the two lattices match, so it usually meets the face at many different sites. The work of adhesion is the work to part them, or twice the metal's surface energy if that is less. The contact angle follows from it by the Young–Dupré equation.", "method": "r²SCAN+rVV10 with PAW at 450 eV, in the DFT code. The learned potential PET-MAD searched for the face's reconstruction and the film's placing, and DFT relaxed the lowest that it found, with the ceramic's lower half held and the film's outer layers rigid. There is no dipole correction. Each material's crystal and surface energy, and an insulator's band edges, were calculated once beforehand, and aren't among this design's timed runs.", "check_against_measurements": {"summary": "The work of adhesion was compared with published wetting, mostly read at second hand (Samsonov 1973, Passerone 2006 and 2007, and others). Nearly all is of liquid drops, whose works were divided by 0.78, the median ratio of the liquids' measured tensions to the calculated surface energies. On 18 pairs, changes were 1.21 J/m² off, against 1.36 for predicting none. All 18 were calculated to wet fully, though 13 were measured at over 90°, perhaps on oxidised faces. Each value is then twice the metal's surface energy, whatever the substrate. With one disputed pair, Cu on TiB₂, the method is no better than predicting no change. The height is unchecked. Those pairs are all on TiB₂, ZrB₂ and HfB₂, so the other borides are unchecked, as are films of Sb, Bi and compounds.", "properties": {"work of adhesion": {"bar": "missed, with an error in a change of 1.21 J/m² where at most 0.45 was allowed, and 55% of signs right where 80% were needed", "least_change_taken_as_resolved": "1.3 J/m²"}}}, "warnings": ["This face's ending names its highest atoms, or an ionic crystal's highest cation, which needn't make up its whole outer plane."], "caution": "Some of these results are doubtful; see the notes after them.", "work_of_adhesion_J_per_m2": 0.8, "work_to_part_J_per_m2": 2.92, "work_to_part_before_sides_relax_J_per_m2": 3.28, "work_to_part_by_PET_MAD_J_per_m2": 2.9, "given_back_as_sides_relax_J_per_m2": {"film": 0.25, "ceramic": 0.1}, "contact_angle_degrees": 0, "metal_surface_energy_J_per_m2": 0.4, "ceramic_surface_energy_mean_of_both_faces_J_per_m2": 3.16, "first_layer_above_highest_ceramic_atom_angstrom": 2.23, "first_layer_to_nearest_ceramic_atom": {"Ba–B": {"least_angstrom": 2.76, "mean_angstrom": 2.76, "film_atoms": 6, "film_atoms_near_the_least": 6, "near_means_within_angstrom": 0.35}, "Ba–Y": {"least_angstrom": 4.21, "mean_angstrom": 4.22, "film_atoms": 6, "film_atoms_near_the_least": 6, "near_means_within_angstrom": 0.35}}, "in_the_top_angstrom_of_a_cell_of_the_bare_face": "2 B", "area_angstrom2": 103.4, "film_principal_strains": [0.0177, -0.0456], "angle_as_laid_between_film_shortest_in_plane_bond_and_face_shortest_repeat_degrees": 19.1, "k_mesh": [3, 2, 1], "crystals": ["YB₂ is indexed in P6/mmm, with a = 3.294 Å, c = 3.857 Å, as DFT relaxed it. It started from the Crystallography Open Database's entry 1510853, which PET-MAD relaxed first."], "structure_relaxed_by_PET_MAD": {"cell_angstrom": [[8.236, -2.853, 0.0], [3.294, 11.412, 0.0], [0.0, 0.0, 34.106]], "elements": ["B", "B", "B", "B", "B", "B", "B", "B", "B", "B", "B", "B", "B", "B", "B", "B", "B", "B", "B", "B", "B", "B", "Y", "Y", "Y", "Y", "Y", "Y", "Y", "Y", "Y", "Y", "Y", "B", "B", "B", "B", "B", "B", "B", "B", "B", "B", "B", "B", "B", "B", "B", "B", "B", "B", "B", "B", "B", "B", "Y", "Y", "Y", "Y", "Y", "Y", "Y", "Y", "Y", "Y", "Y", "B", "B", "B", "B", "B", "B", "B", "B", "B", "B", "B", "B", "B", "B", "B", "B", "B", "B", "B", "B", "B", "B", "Y", "Y", "Y", "Y", "Y", "Y", "Y", "Y", "Y", "Y", "Y", "Ba", "Ba", "Ba", "Ba", "Ba", "Ba", "Ba", "Ba", "Ba", "Ba", "Ba", "Ba", "Ba", "Ba", "Ba", "Ba", "Ba", "Ba", "Ba", "Ba", "Ba", "Ba", "Ba", "Ba"], "positions_angstrom": [[9.847, 3.862, 15.019], [4.919, 6.66, 15.201], [8.27, 0.939, 15.101], [3.292, 3.807, 15.11], [6.554, 3.745, 15.006], [6.621, -1.846, 15.069], [1.668, 0.895, 14.992], [4.903, 0.98, 14.999], [8.252, 6.626, 15.09], [3.251, 9.509, 15.044], [6.656, 9.518, 15.11], [3.281, 7.642, 15.097], [6.619, 7.608, 15.196], [1.624, 4.696, 15.082], [4.883, 4.743, 15.116], [8.291, 4.77, 15.046], [8.205, -0.94, 15.098], [3.337, 1.876, 14.997], [6.566, 1.96, 14.994], [9.934, 7.565, 14.999], [4.968, 10.521, 15.002], [4.949, -0.955, 15.107], [4.961, 8.56, 13.278], [8.255, 8.544, 13.255], [3.279, 5.722, 13.262], [6.571, 5.704, 13.278], [9.886, 5.707, 13.157], [1.653, 2.829, 13.229], [4.92, 2.876, 13.17], [8.245, 2.846, 13.211], [3.289, 11.424, 13.197], [3.316, -0.023, 13.174], [6.586, 0.027, 13.228], [9.888, 3.798, 11.256], [4.943, 6.658, 11.268], [8.24, 0.948, 11.252], [3.288, 3.812, 11.253], [6.592, 3.81, 11.256], [6.588, -1.9, 11.25], [1.652, 0.949, 11.25], [4.948, 0.951, 11.247], [8.229, 6.657, 11.259], [3.308, 9.507, 11.257], [6.594, 9.497, 11.258], [3.306, 7.607, 11.258], [6.592, 7.606, 11.267], [1.652, 4.754, 11.253], [4.94, 4.768, 11.258], [8.226, 4.757, 11.258], [8.236, -0.947, 11.25], [3.292, 1.901, 11.247], [6.591, 1.904, 11.251], [9.882, 7.613, 11.253], [4.944, 10.454, 11.254], [4.952, -0.959, 11.251], [4.942, 8.559, 9.332], [8.236, 8.559, 9.332], [3.294, 5.706, 9.332], [6.589, 5.706, 9.332], [9.883, 5.706, 9.332], [1.647, 2.853, 9.332], [4.942, 2.853, 9.332], [8.236, 2.853, 9.332], [0.0, 0.0, 9.332], [3.294, 0.0, 9.332], [6.589, 0.0, 9.332], [9.883, 3.804, 7.378], [4.941, 6.657, 7.378], [8.236, 0.951, 7.378], [3.294, 3.804, 7.378], [6.589, 3.804, 7.378], [6.589, -1.902, 7.378], [1.647, 0.951, 7.378], [4.941, 0.951, 7.378], [8.236, 6.657, 7.378], [3.294, 9.51, 7.378], [6.589, 9.51, 7.378], [3.294, 7.608, 7.377], [6.588, 7.608, 7.377], [1.647, 4.755, 7.377], [4.941, 4.755, 7.377], [8.236, 4.755, 7.377], [8.236, -0.951, 7.377], [3.294, 1.902, 7.377], [6.588, 1.902, 7.377], [9.883, 7.608, 7.377], [4.941, 10.461, 7.377], [4.941, -0.951, 7.377], [4.941, 8.559, 5.5], [8.236, 8.559, 5.5], [3.294, 5.706, 5.5], [6.588, 5.706, 5.5], [9.883, 5.706, 5.5], [1.647, 2.853, 5.5], [4.941, 2.853, 5.5], [8.236, 2.853, 5.5], [11.53, 8.559, 5.5], [3.294, 0.0, 5.5], [6.588, 0.0, 5.5], [1.903, 2.266, 17.362], [6.322, 0.594, 17.372], [6.641, 5.122, 17.397], [4.896, 9.148, 17.392], [2.676, 5.95, 17.432], [8.893, 8.297, 17.398], [0.593, 0.004, 21.437], [4.714, -1.413, 21.479], [4.551, 2.886, 21.309], [4.41, 7.083, 21.517], [8.674, 1.409, 21.488], [8.529, 5.655, 21.459], [2.627, 1.42, 25.064], [6.745, -0.007, 25.064], [6.471, 4.273, 25.064], [6.196, 8.552, 25.064], [2.353, 5.699, 25.064], [10.314, 7.126, 25.064], [0.705, -0.007, 28.606], [4.824, -1.433, 28.606], [4.549, 2.846, 28.606], [4.274, 7.126, 28.606], [8.667, 1.42, 28.606], [8.392, 5.699, 28.606]]}, "structure_relaxed_by_DFT": {"cell_angstrom": [[8.236, -2.853, 0.0], [3.294, 11.412, 0.0], [0.0, 0.0, 34.106]], "elements": ["B", "B", "B", "B", "B", "B", "B", "B", "B", "B", "B", "B", "B", "B", "B", "B", "B", "B", "B", "B", "B", "B", "Y", "Y", "Y", "Y", "Y", "Y", "Y", "Y", "Y", "Y", "Y", "B", "B", "B", "B", "B", "B", "B", "B", "B", "B", "B", "B", "B", "B", "B", "B", "B", "B", "B", "B", "B", "B", "Y", "Y", "Y", "Y", "Y", "Y", "Y", "Y", "Y", "Y", "Y", "B", "B", "B", "B", "B", "B", "B", "B", "B", "B", "B", "B", "B", "B", "B", "B", "B", "B", "B", "B", "B", "B", "Y", "Y", "Y", "Y", "Y", "Y", "Y", "Y", "Y", "Y", "Y", "Ba", "Ba", "Ba", "Ba", "Ba", "Ba", "Ba", "Ba", "Ba", "Ba", "Ba", "Ba", "Ba", "Ba", "Ba", "Ba", "Ba", "Ba", "Ba", "Ba", "Ba", "Ba", "Ba", "Ba"], "positions_angstrom": [[9.855, 3.836, 15.008], [4.933, 6.648, 15.181], [8.281, 0.922, 15.097], [3.297, 3.797, 15.089], [6.576, 3.739, 14.995], [6.609, -1.852, 15.06], [1.672, 0.882, 14.994], [4.904, 0.966, 14.996], [8.258, 6.613, 15.065], [3.246, 9.495, 15.022], [6.656, 9.493, 15.114], [3.282, 7.645, 15.068], [6.607, 7.611, 15.179], [1.634, 4.706, 15.064], [4.886, 4.764, 15.115], [8.291, 4.761, 15.02], [8.198, -0.928, 15.099], [3.342, 1.882, 14.994], [6.568, 1.964, 14.993], [9.918, 7.56, 15.001], [4.96, 10.52, 14.996], [4.95, -0.95, 15.089], [4.96, 8.559, 13.26], [8.254, 8.543, 13.229], [3.285, 5.717, 13.233], [6.576, 5.702, 13.26], [9.887, 5.701, 13.141], [1.655, 2.822, 13.218], [4.922, 2.875, 13.162], [8.251, 2.836, 13.198], [3.284, 11.424, 13.198], [3.318, -0.026, 13.166], [6.586, 0.027, 13.214], [9.89, 3.792, 11.249], [4.946, 6.659, 11.255], [8.241, 0.945, 11.242], [3.287, 3.806, 11.241], [6.595, 3.81, 11.249], [6.587, -1.9, 11.246], [1.647, 0.947, 11.243], [4.948, 0.946, 11.24], [8.224, 6.652, 11.248], [3.311, 9.505, 11.244], [6.594, 9.495, 11.252], [3.309, 7.61, 11.248], [6.587, 7.604, 11.256], [1.651, 4.751, 11.246], [4.939, 4.769, 11.252], [8.221, 4.757, 11.244], [8.234, -0.947, 11.242], [3.289, 1.904, 11.241], [6.591, 1.904, 11.242], [9.88, 7.617, 11.25], [4.939, 10.453, 11.25], [4.95, -0.955, 11.241], [4.942, 8.559, 9.332], [8.236, 8.559, 9.332], [3.294, 5.706, 9.332], [6.589, 5.706, 9.332], [9.883, 5.706, 9.332], [1.647, 2.853, 9.332], [4.942, 2.853, 9.332], [8.236, 2.853, 9.332], [0.0, 0.0, 9.332], [3.294, 0.0, 9.332], [6.589, 0.0, 9.332], [9.883, 3.804, 7.378], [4.941, 6.657, 7.378], [8.236, 0.951, 7.378], [3.294, 3.804, 7.378], [6.589, 3.804, 7.378], [6.589, -1.902, 7.378], [1.647, 0.951, 7.378], [4.941, 0.951, 7.378], [8.236, 6.657, 7.378], [3.294, 9.51, 7.378], [6.589, 9.51, 7.378], [3.294, 7.608, 7.377], [6.588, 7.608, 7.377], [1.647, 4.755, 7.377], [4.941, 4.755, 7.377], [8.236, 4.755, 7.377], [8.236, -0.951, 7.377], [3.294, 1.902, 7.377], [6.588, 1.902, 7.377], [9.883, 7.608, 7.377], [4.941, 10.461, 7.377], [4.941, -0.951, 7.377], [4.941, 8.559, 5.5], [8.236, 8.559, 5.5], [3.294, 5.706, 5.5], [6.588, 5.706, 5.5], [9.883, 5.706, 5.5], [1.647, 2.853, 5.5], [4.941, 2.853, 5.5], [8.236, 2.853, 5.5], [11.53, 8.559, 5.5], [3.294, 0.0, 5.5], [6.588, 0.0, 5.5], [1.939, 2.23, 17.396], [6.327, 0.606, 17.399], [6.715, 5.046, 17.417], [4.837, 9.198, 17.417], [2.75, 5.934, 17.423], [8.801, 8.318, 17.404], [0.611, 0.05, 21.482], [4.725, -1.388, 21.49], [4.531, 2.885, 21.404], [4.345, 7.132, 21.531], [8.652, 1.463, 21.476], [8.462, 5.707, 21.479], [2.629, 1.422, 25.079], [6.747, -0.005, 25.079], [6.472, 4.275, 25.079], [6.198, 8.555, 25.079], [2.354, 5.702, 25.079], [10.316, 7.128, 25.079], [0.707, -0.005, 28.621], [4.825, -1.431, 28.621], [4.55, 2.848, 28.621], [4.276, 7.128, 28.621], [8.669, 1.422, 28.621], [8.394, 5.702, 28.621]]}, "work_of_adhesion_is_capped": "The calculated work to part is larger than the metal's own work of cohesion, so the work of adhesion is the latter. The work to part is the interface's, and a margin of under about 0.1 J/m² doesn't settle which would break first.", "notes_on_the_results": {"warnings": ["The first layer's atoms have moved sideways against one another by 0.8 Å in rms, so that layer has turned or rearranged under the rest of the film, and the results are for that structure. In PET-MAD this placing takes 2.90 J/m² to part, against a median of 2.90 for all 16.", "The ceramic's top, from which the height is taken, is at its highest B, and 0.21 Å above the bare face's. Of the atoms in its outer 1 Å, 8 of 22 B have risen by 0.11 to 0.21 Å. The rest have kept their heights within 0.1 Å."]}, "run_times": ["search of a film's placings with PET-MAD (123 atoms): 153 s on 16 vCPUs (AMD EPYC).", "r²SCAN+rVV10 relaxation of a slab, 5 runs (24 to 123 atoms): 18 to 687 s each on 16 vCPUs (AMD EPYC, Intel Xeon)."]}